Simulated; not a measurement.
{"formula": "BiSbTe3", "space_group": "P2/m", "property": "point defect", "of": {"defect": "Pb on Bi's site"}, "method": {"name": "HSE06 supercell at one k-point, with the atoms relaxed from where r²SCAN+rVV10 left them after a search in PBEsol, and corrected for its size, with r²SCAN+rVV10's changes of energy in a larger supercell of 100 atoms", "program": "VASP 6.6.1, with our DFT code for the band gap and the permittivities, and pydefect 0.10.1 for the correction", "known_error": "Only two deep acceptors' levels were checked, which were 0.06 and 0.13 eV deeper than measured; those tests had no larger supercell and no relaxation in the hybrid."}, "notes": ["Spin–orbit coupling is left out, and could move a level in the 6p shell of Pb by half an eV or more, though hardly one in its 6s shell.", "Only the nearest neighbours are listed, so longer bonds may be left out.", "A shallow level's depth isn't the hybrid's own, since the model takes its mass and permittivity from the study in r²SCAN.", "The remaining notes are on the crystal's structure and ground state.", "The ground state's two gaps alone don't show whether spin–orbit coupling has inverted the bands.", "Without spin–orbit coupling, the gap in r²SCAN+rVV10 of a compound of Pb, Bi or Po can be far wider than the real one, as it is in PbTe and Bi₂Te₃.", "With spin–orbit coupling a gap in r²SCAN+rVV10 is usually too narrow, unless the bands are inverted, so it needn't be nearer the real one than the gap without."], "caution": "Some of these results are doubtful; see the notes after them.", "values": {"host_band_gap_eV": 0.64, "stable_charges": [0, -1], "transition_levels": [{"charges": "0/-1", "above_valence_band_eV": 0.0, "below_conduction_band_eV": 0.64, "kind": "shallow acceptor"}]}, "structure": {"cell": {"a": 7.521, "b": 4.338, "c": 10.715, "beta": 103.49}, "sites": [["Bi", "2m", 0.3964, 0, 0.1946], ["Sb", "2n", 0.1015, 0.5, 0.8087], ["Te", "1a", 0, 0, 0], ["Te", "1e", 0.5, 0.5, 0], ["Te", "2m", 0.207, 0, 0.6467], ["Te", "2n", 0.2762, 0.5, 0.3593]], "relaxed_in": "r²SCAN+rVV10", "starting_structure": "an ordered model of a disordered alloy, made by putting other elements into a structure from the Materials Project or the Crystallography Open Database and relaxing it with the learned potential PET-OMat"}, "ground_state": {"method": "r²SCAN+rVV10", "program": "our DFT code", "energy_above_hull_meV_per_atom": 0, "magnetic_order": "none"}, "notes_on_the_results": {"notes": ["Charges from +1 to −1 were calculated, in a supercell of 50 atoms whose images lie 11.5 Å apart. There, at one mean-value k-point, away from Γ, VASP relaxed 17 defect structures with PBEsol, and then, with r²SCAN+rVV10, the best at each charge that the defect held. A relaxation stops, often at its first step in the second functional, once it is predicted to gain under 4 meV more in the first or 8 meV in the second, and that gain is counted. One that runs out of steps may have up to 50 meV left. The size correction (after Kumagai and Oba) uses a static permittivity of 23 to 154 by axis, from our DFT code's perturbation theory with r²SCAN. That functional gives this crystal a direct gap of only 0.49 eV, so the permittivity is a rough one, from a coarse k-mesh that avoids the points of high symmetry.", "VASP then relaxed the perfect cell and two of the defect's structures in HSE06, on the same lattice but without dispersion forces. The perfect cell's atoms moved by up to 0.06 Å, which gained 0.09 eV, and the defect's structures were given the same moves beforehand. The valence-band top is the perfect cell's highest level, moved by r²SCAN's step from its k-point to the true top. The gap of 0.64 eV is HSE06's by our DFT code on r²SCAN's structure, plus the 0.01 eV by which relaxing widened it at the cell's k-point. These values leave out spin–orbit coupling, which narrows the ground state's gap by 0.37 eV.", "With r²SCAN+rVV10, VASP also relaxed the states that are stable or nearly so in a larger supercell, of 100 atoms whose images lie 15.1 Å apart, and corrected them likewise. That changed their energies by +0.02 eV at −1. HSE06 wasn't run in that cell, and its energies at those charges are given the same changes.", "As the Fermi level rises through the gap, the defect's charge goes from 0 to −1. (0/−1) is shallow: no deeper state of its hole was found, and a hydrogen-like model with a calculated band mass of 0.18 free-electron masses binds it by under 0.01 eV. No positive state was found to be stable in the gap.", "Counting from the valence-band top, the study from r²SCAN+rVV10's energies, in HSE06's gap of 0.63 eV on r²SCAN's structure, has (0/−1) shallow, under 0.01 eV from the valence-band top by a hydrogen-like model.", "At a charge of −1, it has 6 Te at 3.14 to 3.31 Å, where Bi had 6 Te at 3.05 to 3.21 Å.", "In HSE06 some of the charge is in a band at a charge of 0, so that state is left out.", "The defect's own relaxation in HSE06 gained 0.01 eV at −1.", "These further numbers aren't settled. A state at a charge of 0 isn't counted, since some of the charge is in a band. If it is counted, then by HSE06's own states, at 0 and −1, (0/−1) lies 0.06 eV inside the valence band. The energy of so spread a hole depends on the cell. At its one k-point, the perfect crystal's highest filled level lies 0.21 eV below the valence-band top, and the hole gains up to 0.08 eV by exchange with itself."]}, "run_times": {"this_property": ["Our DFT code, r²SCAN single point, 2 runs (10 atoms): 9 s (30 k-points) and 19 s (120 k-points) on 4 vCPUs (AMD EPYC).", "Our DFT code, r²SCAN single point with band energies (10 atoms, 72 k-points, bands at 124 k-points): 15 s on 16 vCPUs (AMD EPYC).", "Our DFT code, r²SCAN single point with band energies, 3 runs (10 atoms): from 14 s (70 k-points, bands at 4 k-points) to 20 s (72 k-points, bands at 33 k-points) on 4 vCPUs (AMD EPYC), summing to 49 s.", "Our DFT code, HSE06 single point with band energies (10 atoms, 50 k-points, bands at 7 k-points): 4.8 min on 16 vCPUs (AMD EPYC).", "Our DFT code, r²SCAN DFPT permittivity and Born charges with their ground state (10 atoms, 30 k-points): 2.0 min on 16 vCPUs (AMD EPYC).", "Our DFT code, r²SCAN DFPT Γ-point phonons with their ground state (10 atoms, 30 k-points): 6.3 min on 16 vCPUs (AMD EPYC).", "pydefect, finite-size charge corrections, 18 runs: 2 to 4 s each on 4 vCPUs, summing to 56 s.", "Its runs, timed or not, include those on the perfect crystal, and the semilocal search for the defect's structures."]}}